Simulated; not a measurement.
{"formula": "CaCoGa3", "space_group": "C2/m", "property": "Bader charges", "method": {"name": "r²SCAN, with Bader's analysis of the density", "program": "our DFT code", "known_error": "In our tests on over 100 crystals, our DFT code's and VASP's mean charges of an element differed by 0.01 e in the median, and by about 0.3 e at most, in perchlorates, where our DFT code's match a calculation with all the electrons."}, "notes": ["Sites are numbered by element in the order of the structure's list, and are given only where an element's atoms differ by 0.05 e or more.", "A Bader charge is not an oxidation state: in a salt it's usually smaller, and in an alloy it also counts how the atoms share the space.", "Our own script averages the atoms' charges, and gives any maximum of the density on a bond between two like atoms of a non-metal or metalloid to those atoms.", "Electrons between the atoms, as in an electride, count as an atom's unless the density has a maximum there.", "The remaining notes are on the crystal's structure and ground state.", "r²SCAN puts the magnetic metals Cr, Fe and Co too low in energy beside many of their compounds, so one that has been made can seem unstable, most of all where that element is among its competing phases.", "r²SCAN can give a metal moments that are too large, or that the real one lacks, and can choose the wrong order."], "caution": "The crystal's structure or ground state is in some doubt; see the notes after the results.", "values": {"mean_charges_e": {"Ca": 1.34, "Co": -0.52, "Ga": -0.27}, "charges_of_unlike_sites_e": {"Ga1": -0.29, "Ga2": -0.36, "Ga3": -0.17}, "mean_basin_volumes_Å3": {"Ca": 14.1, "Co": 15.3, "Ga": 19.5}}, "structure": {"cell": {"a": 11.475, "b": 6.109, "c": 5.02, "beta": 93.24}, "sites": [["Ca", "4i", 0.1546, 0, 0.488], ["Co", "4i", 0.3859, 0, 0.8206], ["Ga", "4e", 0.25, 0.25, 0], ["Ga", "4g", 0, 0.1962, 0], ["Ga", "4i", 0.4088, 0, 0.3385]], "relaxed_in": "r²SCAN", "starting_structure": "a calculated one from the Alexandria database"}, "ground_state": {"method": "r²SCAN", "program": "our DFT code", "energy_above_hull_meV_per_atom": 80, "magnetic_order": "ferromagnetic", "kind_of_order_is_decided_in_this_method": false}, "notes_on_the_results": {"notes": ["The remaining notes are on the crystal's structure and ground state.", "The magnetic order is undecided, since the lowest states are too close to rank with confidence."]}, "run_times": {"this_property": ["Our DFT code, r²SCAN single point with Bader charges (10 atoms, 576 k-points, spin-polarised): 32 s on 16 vCPUs (AMD EPYC)."]}}